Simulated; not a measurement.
{"formula": "ScCrBr6", "space_group": "P-31c", "property": "electric field gradients and quadrupole couplings", "method": {"name": "r²SCAN+U+rVV10 (U = 1 eV on Cr)", "program": "dft", "known_error": "In our tests on 74 crystals, none a known magnet or with a U, 83 quadrupole couplings lay typically 10% from the measured ones, but small ones can be far off, and in four salts with nearly degenerate d orbitals Fe's Mössbauer splittings were mostly 1.6 to 3 times too large."}, "notes": ["The gradients are for atoms at rest. Vzz is the tensor's principal value of largest size. A coupling is the size of eQVzz/h, for the isotope's tabulated quadrupole moment Q (Stone, IAEA, INDC(NDS)-0833, 2021).", "The gradients are those of the magnetic state, whose order, uneven filling of the orbitals or slight distortion can give a site a gradient or an asymmetry that the structure's symmetry forbids. Where it makes a site's atoms differ, the largest is given. An NQR line leaves out the hyperfine field of that order, which would split it.", "The remaining notes are on the crystal's structure and ground state.", "In our tests on five chlorides and bromides, the gap in r²SCAN with a U was up to 1.5 eV too narrow.", "r²SCAN+U+rVV10 can choose the wrong magnetic order, or give one to a crystal that really has none."], "caution": "Some of these results are doubtful; see the notes after them.", "values": {"sites": {"Sc": {"Vzz_1e21_V_per_m2": 0.38, "asymmetry": 0.0, "isotope": "45Sc", "quadrupole_coupling_size_MHz": 2.03, "highest_NQR_line_MHz": 0.436}, "Cr": {"Vzz_1e21_V_per_m2": -0.21, "asymmetry": 0.0, "isotope": "53Cr", "quadrupole_coupling_size_MHz": 0.747, "highest_NQR_line_MHz": 0.373}, "Br": {"Vzz_1e21_V_per_m2": 20.7, "asymmetry": 0.97, "isotope": "79Br", "quadrupole_coupling_size_MHz": 155, "highest_NQR_line_MHz": 88.7}}}, "structure": {"cell": {"a": 6.495, "c": 12.47}, "sites": [["Sc", "2c", "1/3", "2/3", 0.25], ["Cr", "2a", 0, 0, 0.25], ["Br", "12i", 0.0096, 0.3195, 0.1314]], "relaxed_in": "r²SCAN+U+rVV10 (U = 1 eV on Cr)", "starting_structure": "a calculated one, made by putting other elements into a structure from the Materials Project or the Crystallography Open Database and relaxing it with the learned potential PET-OMat"}, "ground_state": {"method": "r²SCAN+U+rVV10", "program": "dft", "energy_above_hull_meV_per_atom": 12, "magnetic_order": "antiferromagnetic", "kind_of_order_is_decided_in_this_method": false}, "notes_on_the_results": {"notes": ["By Löwdin's projections, Br's p orbital along the axis of Vzz holds 1.68 electrons, and the two across it 1.84 each on average. These counts move charge from anions to cations, so they compare only between sites with like neighbours, and to about 0.03 electron. In our tests an imbalance of under 0.2 electron followed the gradient poorly.", "Where the asymmetry is near 1, Vzz's sign and axis say little.", "The remaining notes are on the crystal's structure and ground state.", "The magnetic order is undecided, since the lowest states are too close to rank with confidence.", "The gap depends on the order: in r²SCAN+U+rVV10 and on the same k-points, another state, with a net moment of 3.0 μB per formula unit, has a gap that is 0.10 eV narrower."]}, "run_times": {"this_property": ["r²SCAN+U+rVV10 single point with electric field gradients (16 atoms, 108 k-points, spin-polarised): 30 s on 16 vCPUs (Intel Xeon).", "r²SCAN+U+rVV10 single point (16 atoms, 108 k-points, spin-polarised): 37 s on 16 vCPUs (Intel Xeon).", "Together these used 18 vCPU-minutes."]}}